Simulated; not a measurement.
{"formula": "Mg2Pd5As", "space_group": "Pbam", "property": "optical response and colour of a metal", "method": {"name": "r²SCAN", "program": "dft", "known_error": "In our tests on 21 metals, its reflectance near 633 nm missed the measured one by 4 percentage points in the median, but by 19 to 28 in copper, TiN and AuAl₂, and in an earlier test by 38 in VN."}, "notes": ["The spectrum is that of independent particles, without local fields or spin–orbit coupling. The free electrons' damping isn't calculated, but taken as 0.1 eV. The transitions between bands are smeared by 0.1 eV, and their lifetimes, which would smooth peaks and dips, are left out.", "A reflectance is a flat surface's at normal incidence, and the colour is that of its mirror reflection in daylight. They and ε are means over polarisations. The film is free-standing and has that mean ε, and the sunlight is AM1.5G. The sphere is far smaller than the wavelength, and a value for a range is a mean over photon energy.", "The lowest plasmon is taken as the first energy at which ε₁ rises through zero with an ε₂ under 2, or under 5 if that zero is sharp."], "structure": {"cell": {"a": 5.495, "b": 10.674, "c": 4.129}, "sites": [["Mg", "4g", 0.1683, 0.1441, 0], ["Pd", "2b", 0, 0, 0.5], ["Pd", "4g", 0.1871, 0.3958, 0], ["Pd", "4h", 0.0731, 0.7382, 0.5], ["As", "2d", 0, 0.5, 0.5]], "relaxed_in": "r²SCAN", "starting_structure": "a calculated one from the Alexandria database"}, "values": {"unscreened_plasma_energy_of_free_electrons_eV": 3.51, "least_unscreened_plasma_energy_over_polarisations_eV": 3.03, "polarisation_of_plasmon_and_onset": "along a", "lowest_plasmon_eV": null, "interband_onset_eV": null, "reflectance_percent": {"450 nm": 55, "550 nm": 60, "633 nm": 60, "650 nm": 61}, "permittivity_at_633_nm": {"ε1": -5.7, "ε2": 22}, "interband_ε2": {"0.5 eV": 54, "0.75 eV": 56, "1 eV": 41, "1.25 eV": 31, "1.5 eV": 30, "2 eV": 21, "3 eV": 10, "5 eV": 6.1}, "plasmonic_quality_−ε1/ε2_at_633_nm": 0.26, "colour_CIELAB": {"L*": 82, "a*": -3, "b*": 4, "C*": 5}, "sunlight_absorbed_by_an_opaque_piece_percent": 38, "daylight_through_a_10_nm_film_percent": 22, "width_of_hyperbolic_range_eV": 0.0, "absorption_of_a_small_sphere_in_water_um2_per_um3": {"400 to 700 nm": 18, "700 to 1350 nm": 4.7}, "mean_interband_ε2_from_800_to_2500_nm": 42}, "ground_state": {"method": "r²SCAN", "program": "dft", "energy_above_hull_meV_per_atom": 0, "magnetic_order": "none"}, "notes_on_the_results": {"notes": ["The free electrons' plasma energy is 3.51 eV (3.8 along a, 3.0 along b and 3.6 along c). The plasmon is given for light polarised along a, where the crystal conducts best. That polarisation's ε₁ first rises through zero at 5.56 eV, but with an ε₂ of 5.0 that is too damped to count as a plasmon. That polarisation has no plasmon up to 24 eV.", "For light polarised along a, the ε₂ of the transitions between bands is already over 1 at 0.3 eV, the lowest energy that is looked at, so no onset is given.", "At 633 nm, depending on the polarisation, it reflects 60% along a, 64% along b and 57% along c, a contrast of 6 points by the unrounded values.", "The absorption of a small sphere of it in water has no strong, clear peak between 0.5 and 5 eV, but rises to 74 μm² per μm³ by 5 eV. The sphere's plasmon needs ε₁ near −3.5 and a small ε₂.", "From 0.41 eV to 1.57 eV, ε₁ is negative for one polarisation and positive for another, and that is the widest of several such stretches. But to count as hyperbolic it has to be larger in size than ε₂ in both, and no such range is 0.05 eV wide. Within that stretch it comes nearest at 0.49 eV, where ε is −34 + 67i along a, 24 + 42i along b and −24 + 81i along c."]}, "run_times": {"this_property": ["r²SCAN single point with independent-particle optics (16 atoms, 240 k-points, 120-point k-mesh for the optics, 251 bands, k·p interpolation between the k-points): 4.2 min on 4 vCPUs (Intel Xeon)."]}}